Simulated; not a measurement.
{"formula": "Rb3Nb2AsSe11", "space_group": "Cc", "property": "relaxed structure and ground state", "method": {"name": "BEEF-vdW", "program": "VASP 6.6.1", "in_general": "The crystal is relaxed with density functional theory in VASP, a plane-wave PAW code, using BEEF-vdW, a nonlocal van der Waals functional that was trained on molecules, solids and surfaces, with spin. DFT starts from a learned potential's guess (PET-MAD or PET-OMat) where that lies near the starting structure, and from the starting structure too where the guess goes far. A few collinear magnetic orders are tried wherever a moment survives, and the relaxation keeps the starting symmetry unless such an order lowers it. All this is at 0 K, for perfectly ordered crystals, without zero-point energy, spin–orbit coupling or a Hubbard U. VASP gives the energies, forces and stresses, and our own optimiser moves the atoms and the cell, with the stress corrected for the finite cutoff."}, "structure": {"cell": {"a": 15.524, "b": 13.868, "c": 10.326, "beta": 98.49}, "sites": [["Rb", "4a", 0, 0.0695, 0], ["Rb", "4a", 0.1164, 0.4185, 0.756], ["Rb", "4a", 0.2499, 0.0755, 0.6659], ["Nb", "4a", 0.1996, 0.2288, 0.2707], ["Nb", "4a", 0.3851, 0.2957, 0.0886], ["As", "4a", 0.4653, 0.1584, 0.826], ["Se", "4a", 0.0319, 0.1684, 0.6717], ["Se", "4a", 0.0942, 0.3057, 0.0785], ["Se", "4a", 0.1177, 0.3433, 0.424], ["Se", "4a", 0.1326, 0.0842, 0.3283], ["Se", "4a", 0.2096, 0.2056, 0.0184], ["Se", "4a", 0.3005, 0.4558, 0.0251], ["Se", "4a", 0.3048, 0.4014, 0.2447], ["Se", "4a", 0.3232, 0.2554, 0.4728], ["Se", "4a", 0.3662, 0.1681, 0.2917], ["Se", "4a", 0.399, 0.3153, 0.8355], ["Se", "4a", 0.398, 0.106, 0.0174]], "relaxed_in": "BEEF-vdW", "starting_structure": "a measured one from the Crystallography Open Database", "before_relaxation": {"space_group": "Cc", "cell": {"a": 15.111, "b": 13.242, "c": 10.041, "beta": 99.77}, "sites": [["Rb", "4a", 0, 0.0679, 0], ["Rb", "4a", 0.1149, 0.4234, 0.7541], ["Rb", "4a", 0.2502, 0.0785, 0.6734], ["Nb", "4a", 0.2013, 0.2259, 0.2726], ["Nb", "4a", 0.3851, 0.2929, 0.0881], ["As", "4a", 0.4683, 0.157, 0.822], ["Se", "4a", 0.0344, 0.1689, 0.6731], ["Se", "4a", 0.0906, 0.3072, 0.0764], ["Se", "4a", 0.1208, 0.3407, 0.4305], ["Se", "4a", 0.131, 0.0796, 0.3308], ["Se", "4a", 0.2054, 0.2043, 0.0143], ["Se", "4a", 0.2986, 0.4602, 0.025], ["Se", "4a", 0.3064, 0.4039, 0.2467], ["Se", "4a", 0.3319, 0.2492, 0.4788], ["Se", "4a", 0.3697, 0.1599, 0.2932], ["Se", "4a", 0.3976, 0.3171, 0.8299], ["Se", "4a", 0.4001, 0.0993, 0.0108]]}}, "values": {"volume_Å3_per_atom": 32.33, "density_g_per_cm3": 4.19, "formation_energy_eV_per_atom": -0.756, "band_gap_eV": 1.24, "least_direct_gap_eV": 1.3, "magnetic_order": "none"}, "measured": ["Measured at an unlisted temperature: a = 15.111 Å, b = 13.242 Å, c = 10.041 Å and β = 99.77° (Do and Kanatzidis, Journal of Alloys and Compounds 381, 41, 2004; COD 1536471). The relaxed volume is 11.0% larger. In the measured cell, the relaxed fractional coordinates put every atom within 0.15 Å of its measured place. One Rb atom's nearest As in the measured crystal lies at 3.93 Å, and in the relaxed one those two lie 4.19 Å apart. Either the calculation or the measurement may be at fault, since published coordinates are often much less sure than the cell."], "notes_on_the_results": {"notes": ["Relaxed Rb₃Nb₂AsSe₁₁: space group Cc, 34 atoms in the primitive cell, 32.33 Å³ per atom, 4.19 g/cm³", "Neighbours: Rb1 has 10 Se at 3.52 to 4.12 Å [1 more Se at 4.31 Å]. Rb2 has 11 Se at 3.59 to 4.35 Å and 1 As at 4.19 Å [1 more Se at 4.57 Å]. Rb3 has 10 Se at 3.46 to 4.28 Å and 1 As at 3.69 Å [2 more Se at 4.68 to 4.77 Å]. Nb1 has 7 Se at 2.37 to 2.93 Å [distorted NbSe₇ pentagonal bipyramid]. Nb2 has 7 Se at 2.37 to 2.99 Å [distorted NbSe₇ pentagonal bipyramid]. As has 3 Se (1 at 2.42, 1 at 2.43 and 1 at 2.48 Å) and 2 Rb at 3.69 and 4.19 Å. Se1 and Se4 have 1 Nb at 2.37 Å and 4 Rb at 3.46 to 3.76 Å. Se2 has 1 Se at 2.42 Å, 1 Nb at 2.61 Å (Se–Se–Nb 64°) and 3 Rb (1 at 3.63, 1 at 3.74 and 1 at 4.23 Å). Se3 has 1 As at 2.43 Å, 1 Nb at 2.69 Å (As–Se–Nb 105°) and 2 Rb at 3.59 and 3.73 Å. Se5 has 1 Se at 2.42 Å, 2 Nb at 2.65 and 2.99 Å and 4 Rb at 3.74 to 4.20 Å. Se6 and Se8 have 1 Se at 2.38 to 2.40 Å, 1 Nb at 2.61 to 2.64 Å (Se–Se–Nb 63 to 64°) and 2 Rb at 3.49 to 3.72 Å. Se7 and Se9 have 1 Se at 2.38 to 2.40 Å, 2 Nb at 2.63 to 2.93 Å and 2 Rb at 3.73 to 4.13 Å. Se10 has 1 As at 2.42 Å, 1 Nb at 2.67 Å (As–Se–Nb 93°) and 1 Rb at 4.12 Å. Se11 has 1 As at 2.48 Å, 1 Nb at 2.75 Å (As–Se–Nb 89°) and 3 Rb (1 at 3.87, 1 at 3.90 and 1 at 4.02 Å). The shortest Nb–Nb distance is 3.78 Å.", "Formation energy: −0.756 eV per atom, from bcc Rb (space group Im-3m), bcc Nb (space group Im-3m), grey As (space group R-3m) and trigonal Se (space group P3_121).", "Magnetism: no moments survive from a start with parallel spins.", "Band gap (BEEF-vdW): 1.24 eV, indirect, from Γ to a point near k = (0.84, 0, −0.54). The least direct gap is 1.30 eV, at a point near k = (0.74, 0, −0.56). Here k is in the reciprocal axes of the conventional cell."]}, "run_times": {"this_calculation": ["The learned potential PET-MAD, first guess at the structure, which DFT may not use (34 atoms): 11 s on 4 vCPUs (AMD EPYC).", "VASP, BEEF-vdW single point, 2 runs (34 atoms): 7.9 min (9 k-points, spin-polarised, light settings) and 11 min (24 k-points) on 32 vCPUs.", "The learned potential PET-OMat, finite-difference Hessian to precondition DFT's relaxation (34 atoms): 13 s on 4 vCPUs (Intel Xeon).", "VASP, BEEF-vdW relaxation (34 atoms, 9 k-points, 5 steps): 34 min on 32 vCPUs (Intel Xeon).", "VASP, BEEF-vdW single point with band energies (34 atoms, 12 k-points, bands at 110 k-points): 44 min on 32 vCPUs (AMD EPYC).", "Together these used 52 vCPU-hours."]}}